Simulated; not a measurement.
{"formula": "KCrO2", "space_group": "P6_3/mmc", "property": "band gap and magnetic moments under pressure", "method": {"name": "r²SCAN+U (U = 1 eV on Cr), from cells of slightly less and more volume with the shape and atoms relaxed, at 0 K", "program": "dft", "known_error": "In our tests of r²SCAN on nine mostly stiff crystals without moments, the gap's dE/d ln V was on average 1.0 eV from the measured one and its dE/dP 7 meV per GPa, though a soft crystal's error per GPa can be many times that, and those tests say nothing of a magnet's slopes."}, "notes": ["The remaining notes are on the crystal's structure and ground state.", "In our tests on oxides, the gap in r²SCAN with a U missed measured ones by 0.5 eV on average, and was about as often too wide as too narrow.", "r²SCAN+U can choose the wrong magnetic order, or give one to a crystal that really has none."], "caution": "The crystal's structure or ground state is in some doubt; see the notes after the results.", "values": {"gap_slope_with_pressure_meV_per_GPa": 10.8, "gap_slope_with_log_volume_eV": -1.39, "least_direct_gap_slope_with_log_volume_eV": -1.5, "log_moment_slope_with_log_volume": 0.2, "hydrostatic_bulk_modulus_GPa": 128}, "structure": {"cell": {"a": 3.048, "c": 11.91}, "sites": [["K", "2c", "1/3", "2/3", 0.25], ["Cr", "2a", 0, 0, 0], ["O", "4f", "1/3", "2/3", 0.5858]], "relaxed_in": "r²SCAN+U (U = 1 eV on Cr)", "starting_structure": "a calculated one from the Materials Project"}, "ground_state": {"method": "r²SCAN+U", "program": "dft", "energy_above_hull_meV_per_atom": 0, "band_gap_eV": 3.37, "magnetic_order": "antiferromagnetic"}, "notes_on_the_results": {"notes": ["With 2% less and more volume (steps of 0.02 in ln V), and the shape and atoms relaxed, in the same magnetic order, the pressure changes by +2.67 and −2.44 GPa, which is a bulk modulus of 128 GPa. Each 1% of volume changes a by 0.32% and c by 0.36%.", "The r²SCAN+U gap changes by +27 meV when squeezed and by −29 meV when stretched, so dE/d ln V is −1.39 eV and dE/dP is 10.8 meV per GPa.", "The least direct gap changes by +29 meV when squeezed and by −31 meV when stretched, so its dE/d ln V is −1.50 eV and its dE/dP is 11.7 meV per GPa.", "The integral of the spin density's size, which is 0.77 μB per atom, changes by −0.41% when squeezed and by +0.41% when stretched, so d ln m/d ln V is 0.20.", "The remaining notes are on the crystal's structure and ground state.", "The lowest calculated mixture of competing phases rests on the fitted energy of Cr, with which that metal's compounds are usually off by 0.1 eV for each of its atoms, and seldom by over 0.3. Alloys and other metal-rich compounds of Cr are left out in r²SCAN+U, and one of them might lower the mixture."]}, "run_times": {"this_property": ["r²SCAN+U relaxation in a fixed cell, 6 runs (32 atoms, 108 k-points, spin-polarised): from 27 s (1 step) to 48 s (4 steps) on 16 vCPUs (AMD EPYC), summing to 3.9 min.", "r²SCAN+U single point with band energies, 3 runs (32 atoms, 108 k-points, spin-polarised): from 22 s (bands at 26 k-points) to 32 s (bands at 30 k-points) on 16 vCPUs (AMD EPYC), summing to 80 s.", "Together these used 84 vCPU-minutes."]}}